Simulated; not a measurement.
{"formula": "BeFeF5", "space_group": "Pnma", "property": "orbital make-up of the electronic states", "method": {"name": "r²SCAN+U (U = 2.5 eV on Fe), with Löwdin's projections of the states", "program": "our DFT code", "known_error": "In our tests on eleven compounds of Cr to Ni, VASP's U, which acts on other orbitals than our DFT code's, gave the d states 1 to 9 points more of the valence edge, in one made the lowest empty state another band's, and moved the d states' centre up by up to 0.4 eV and the anion's p down by up to 0.6 in the five where those were compared, while another choice of orbitals often changes a share by 10 to 60% of itself."}, "notes": ["Our DFT code projects the states on free atoms' orbitals, made orthogonal by Löwdin's method, and our own script averages over energy, so counts and shares are approximate.", "A shell's centre is the mean energy of the middle 80% of its filled states, over all its element's atoms, and its marks are the means around their 10% and 90% points. Its count includes its share of the bonds, so a formally empty shell has one too.", "What a shell has below the lowest energy that is counted, as in the 2s bands of N, O and F, is left out, so its count can be short.", "Energies are from the valence-band top, and states are counted down to −12 eV. A shell may have gaps between its marks, so its centre is a mean and needn't be a level. Weight in a distant band can pull a mark far out, and the centre too.", "The U lowers the filled states of the shell that it acts on and raises the empty ones, so these figures depend on its size.", "The shares of the highest filled and the lowest empty state are means over any states that are degenerate with them. Those within 0.3 eV can differ, since a flatter band nearby can outweigh that state.", "The rest of the states lies in shells that aren't named, such as most elements' outer s, or in no orbital, as between the atoms. Most metals' empty p shells aren't projected on, so their neighbours' counts and shares take in part of that weight.", "The remaining notes are on the crystal's structure and ground state.", "In our tests on five chlorides and bromides, the gap in r²SCAN with a U was up to 1.5 eV too narrow. We have tested no fluoride, whose gap may be several eV too narrow.", "r²SCAN+U can choose the wrong magnetic order, or give one to a crystal that really has none."], "structure": {"cell": {"a": 11.24, "b": 5.317, "c": 6.645}, "sites": [["Be", "4c", 0.1559, 0.25, 0.4751], ["Fe", "4c", 0.4358, 0.25, 0.6779], ["F", "4a", 0, 0, 0], ["F", "4c", 0.084, 0.25, 0.6737], ["F", "4c", 0.2903, 0.25, 0.5241], ["F", "8d", 0.1258, 0.0102, 0.3526]], "relaxed_in": "r²SCAN+U (U = 2.5 eV on Fe)", "starting_structure": "a calculated one from the Alexandria database"}, "values": {"filled_shells": {"Fe 3d": {"electrons_per_atom": 5.5, "centre_eV": -4.58, "lower_mark_eV": -6.2, "upper_mark_eV": -0.7}, "F 2p": {"electrons_per_atom": 5.7, "centre_eV": -1.75, "lower_mark_eV": -4.3, "upper_mark_eV": -0.4}}, "shares_within_0.3_eV_of_the_valence_band_top_percent": {"F 2p": 83, "Fe 3d": 15, "the rest": 2}, "shares_within_0.3_eV_of_the_conduction_band_bottom_percent": {"Fe 3d": 92, "F 2p": 8, "the rest": 1}, "shares_of_the_highest_filled_state_percent": {"F 2p": 76, "Fe 3d": 22, "the rest": 2}, "shares_of_the_lowest_empty_state_percent": {"Fe 3d": 93, "F 2p": 7, "the rest": 1}}, "ground_state": {"method": "r²SCAN+U", "program": "our DFT code", "energy_above_hull_meV_per_atom": 27, "magnetic_order": "antiferromagnetic"}, "run_times": {"this_property": ["Our DFT code, r²SCAN+U single point with density of states (28 atoms, 60 k-points, 495-point k-mesh for the density of states, spin-polarised): 3.6 min on 16 vCPUs (Intel Xeon)."]}}